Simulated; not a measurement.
{"formula": "KAg2IrBr8", "space_group": "P-1", "property": "relaxed structure and formation energy", "method": {"name": "r²SCAN+rVV10", "program": "dft", "known_error": "On layered crystals in our tests, it missed measured formation enthalpies by 0.08 eV per atom and volumes by 1.9% on average. Its competing phases and elements may have used any of our builds. Put on one zero, their energies agreed within 0.13 meV per atom in nine of ten, but about one magnetic run in fifty ended in another state."}, "notes": ["The values with spin–orbit coupling rest on a further run, with no atom moved. All the others leave it out.", "The hull is built from a list of measured and predicted phases of these elements, in the same method. Most of those were relaxed by a learned potential and then loosely by DFT, which in a few left the potential's cell as it was.", "In our tests the cohesive energies of 22 transition metals missed by 0.4 eV per atom on average, and a compound carries its elements' errors in proportion.", "The states at the Fermi level are averaged over about 0.1 eV.", "A label such as Br1 counts that element's sites, in the structure's order.", "The formation energy is relative to bcc K, fcc Ag, fcc Ir and solid Br₂.", "Our list of phases has no other structure of this formula, so none was compared."], "caution": "Some of these results are doubtful; see the notes after them.", "values": {"formation_energy_eV_per_atom": -0.591, "energy_above_hull_meV_per_atom": 38, "cohesive_energy_eV_per_atom": 2.82, "band_gap_eV": 0.0, "states_at_fermi_level_per_eV_per_atom": 0.45, "unenhanced_sommerfeld_coefficient_mJ_per_K2_per_mol_of_atoms": 1.05, "density_g_per_cm3": 5.41, "volume_Å3_per_atom": 27.78, "magnetic_order": "none", "formation_energy_with_spin_orbit_eV_per_atom": -0.592, "band_gap_with_spin_orbit_eV": 0.0, "states_at_fermi_level_with_spin_orbit_per_eV_per_atom": 0.51, "dimensions_of_bonding": 2, "is_polar": false, "nearest_neighbours_Å": {"Ir–Br": 2.48, "Ag–Br": 2.57, "K–Br": 3.17}, "neighbours": {"K": "6 Br (2 at 3.17 and 4 at 3.19 Å) [KBr₆ octahedron, angles 69 to 111°]", "Ag": "6 Br (4 at 2.57 to 2.73 and 2 at 3.08 to 3.19 Å) [AgBr₆ octahedron, uneven bonds, angles 72 to 108°]", "Ir": "6 Br (4 at 2.48 and 2 at 2.50 Å) [IrBr₆ octahedron]", "Br1 and Br3": "1 Ir at 2.48 to 2.50 Å, 1 Ag at 2.71 to 2.73 Å (Ir–Br–Ag 95 to 105°) and 1 K at 3.17 to 3.19 Å", "Br2": "1 Ir at 2.48 Å and 2 Ag at 2.64 and 3.19 Å", "Br4": "2 Ag at 2.57 and 3.08 Å and 1 K at 3.19 Å"}, "shortest_distances_of_other_pairs_Å": {"K–Ag": 3.84, "Ag–Ir": 3.85}, "lowest_mixture_of_other_formulas": [{"formula": "IrBr3", "space_group": "C2/m", "share_of_atoms": 0.333, "formation_energy_eV_per_atom": -0.386, "structure_is_from": "the Materials Project"}, {"formula": "Ag3Br4", "space_group": "C2/m", "share_of_atoms": 0.292, "formation_energy_eV_per_atom": -0.397, "structure_is_by_analogy": true}, {"formula": "KAgBr3", "space_group": "Pnma", "share_of_atoms": 0.208, "formation_energy_eV_per_atom": -1.013, "structure_is_from": "Alexandria"}, {"formula": "KBr3", "space_group": "Pnma", "share_of_atoms": 0.167, "formation_energy_eV_per_atom": -1.036, "structure_is_by_analogy": true}], "energy_above_that_mixture_meV_per_atom": 38}, "structure": {"cell": {"a": 6.176, "b": 6.657, "c": 8.67, "alpha": 90.28, "beta": 96.38, "gamma": 109.62}, "sites": [["K", "1a", 0, 0, 0], ["Ag", "2i", 0.0092, 0.4799, 0.7533], ["Ir", "1b", 0, 0, 0.5], ["Br", "2i", 0.2327, 0.2524, 0.3229], ["Br", "2i", 0.2425, 0.7718, 0.4843], ["Br", "2i", 0.2648, 0.2248, 0.7213], ["Br", "2i", 0.2949, 0.6901, -0.0152]], "relaxed_in": "r²SCAN+rVV10", "before_relaxation": {"source": "a calculated one from the Alexandria database", "space_group": "P-1", "cell": {"a": 6.691, "b": 6.869, "c": 8.892, "alpha": 91.42, "beta": 101.04, "gamma": 108.31}, "sites": [["K", "1a", 0, 0, 0], ["Ag", "2i", 0.0079, 0.4777, 0.7546], ["Ir", "1b", 0, 0, 0.5], ["Br", "2i", 0.2067, 0.2467, 0.3395], ["Br", "2i", 0.2333, 0.7795, 0.4892], ["Br", "2i", 0.2496, 0.2211, 0.7334], ["Br", "2i", 0.2742, 0.6824, 0.001]]}}, "notes_on_the_results": {"notes": ["DFT reaches this structure both by itself and after a learned potential has taken the relaxation's first steps. No distortion of lower symmetry was looked for, except any that an order of spins or orbitals brings, so the crystal may be unstable against one.", "Through its 6 Br, Ag shares edges with 2 Ag and 2 Ir. Through its 6 Br, Ir shares edges with 4 Ag. That count leaves out K.", "The strongest bonds, judged by their lengths, form layers, and the shortest contact between those is Br–Br at 3.41 Å.", "No lower state came from starting with parallel or opposed spins. The first, coarse run had moments, which died in the relaxation.", "In our runs, under 1% of the halogen-rich crystals that began from a measured structure were metals without moments. So the real crystal may distort, split its valences or take moments, and have a gap, though HSE06 seldom opened one in such a metal's own structure."]}, "run_times": {"relaxation_and_ground_state": ["The learned potential PET-MAD, first guess at the structure, which DFT may not use (12 atoms): 15 s on 4 vCPUs (AMD EPYC).", "r²SCAN+rVV10 single point, 11 runs: from 5 s (12 atoms, 60 k-points, light settings) to 23 s (24 atoms, 32 k-points, spin-polarised, light settings) on 16 vCPUs, summing to 1.8 min.", "r²SCAN+rVV10 relaxation, 6 runs (12 atoms): from 12 s (48 k-points, 2 steps) to 98 s (120 k-points, spin-polarised, 9 steps) on 16 vCPUs, summing to 4.3 min.", "r²SCAN+rVV10 single point with band energies (12 atoms, 168 k-points, bands at 358 k-points): 32 s on 16 vCPUs (Intel Xeon).", "r²SCAN+rVV10 single point with density of states (12 atoms, 60 k-points, 480-point k-mesh for the density of states): 19 s on 16 vCPUs (Intel Xeon).", "r²SCAN+rVV10+SOC single point with density of states (12 atoms, 60 k-points, 480-point k-mesh for the density of states): 1.7 min on 16 vCPUs (Intel Xeon).", "Together these used 2.3 vCPU-hours."]}}